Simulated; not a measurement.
{"formula": "NaZr2(PO4)3", "space_group": "R-3c", "property": "Seebeck coefficient against doping and temperature", "of": {"carriers": "electrons"}, "method": {"name": "Boltzmann equation at a constant relaxation time, on HSE06's bands with spin–orbit coupling, as our own script fitted them to its levels and r²SCAN's", "program": "The DFT code and BoltzTraP2 26.3.1", "known_error": "In our only tests with gaps over 1 eV in r²SCAN, on three oxides and TiCoSb, whose gaps reach 2.2 eV, it fell short of all 14 measured coefficients, typically by a third."}, "notes": ["BoltzTraP2 interpolated the bands from 19 k-points that symmetry leaves distinct, and misses further points near the edges by about 3 meV.", "Each mass is that of one parabolic band with as many electrons and the same conductivity or Seebeck coefficient.", "The values without an axis are for grains of all orientations side by side.", "While one sign of carrier conducts, the coefficient depends on how the relaxation time changes with energy, and not on its length. The second set of values has scattering in proportion to the density of states, which in doped crystals missed measurements by more, nearly always falling short, and sometimes had the wrong sign.", "Doping only moves the Fermi level in the static crystal's bands, which is crude at 10²¹ per cm³. Phonon drag and polarons are left out, and whether the crystal can be so doped or so heated isn't calculated.", "The remaining notes are on the crystal's structure and ground state.", "The gap in r²SCAN is typically 20 to 30% too narrow, by our tests."], "caution": "Some of these results are doubtful; see the notes after them.", "values": {"net_doping_per_cm3": [1e+18, 1e+19, 1e+20, 1e+21], "seebeck_coefficient_microvolt_per_K": {"300 K": [-718, -520, -321, -114], "600 K": [-771, -572, -374, -177], "900 K": [-815, -616, -418, -223]}, "seebeck_coefficient_with_scattering_by_density_of_states_microvolt_per_K": {"300 K": [-695, -497, -298, -92], "600 K": [-756, -557, -359, -164], "900 K": [-807, -608, -410, -217]}, "seebeck_coefficient_by_axis_microvolt_per_K": {"a": {"300 K": [-712, -514, -314, -110], "600 K": [-770, -572, -373, -177], "900 K": [-814, -616, -418, -222]}, "c": {"300 K": [-727, -529, -329, -119], "600 K": [-772, -573, -375, -176], "900 K": [-816, -617, -419, -224]}}, "conductivity_over_relaxation_time_1e18_per_ohm_m_s": {"300 K": [0.003, 0.03, 0.3, 2.5], "600 K": [0.0019, 0.018, 0.18, 1.6], "900 K": [0.0014, 0.014, 0.14, 1.2]}, "conductivity_over_relaxation_time_by_axis_1e18_per_ohm_m_s": {"a": {"300 K": [0.0026, 0.026, 0.26, 2.1], "600 K": [0.0016, 0.016, 0.15, 1.3], "900 K": [0.0012, 0.011, 0.11, 1.0]}, "c": {"300 K": [0.0038, 0.038, 0.38, 3.4], "600 K": [0.0024, 0.024, 0.24, 2.1], "900 K": [0.0018, 0.018, 0.18, 1.6]}}, "fermi_level_above_the_conduction_band_bottom_eV": {"300 K": [-0.17, -0.11, -0.05, 0.02], "600 K": [-0.39, -0.27, -0.15, -0.02], "900 K": [-0.62, -0.44, -0.26, -0.07]}, "conductivity_mass_in_electron_masses": {"300 K": [9.3, 9.3, 9.4, 11], "600 K": [15, 15, 15, 18], "900 K": [21, 21, 21, 23]}, "seebeck_mass_in_electron_masses": {"300 K": [5.7, 5.7, 5.6, 4.2], "600 K": [4.3, 4.3, 4.2, 3.9], "900 K": [4.0, 4.0, 4.0, 3.9]}, "highest_power_factor_over_relaxation_time_1e10_W_per_m_K2_s": {"300 K": 4.5, "600 K": 5.0, "900 K": 6.1}, "doping_at_that_power_factor_per_cm3": {"300 K": 4e+20, "600 K": 8e+20, "900 K": 1e+21}, "seebeck_coefficient_at_that_power_factor_microvolt_per_K": {"300 K": -198, "600 K": -193, "900 K": -223}, "gap_of_these_bands_eV": 6.2}, "structure": {"cell": {"a": 8.857, "c": 22.667}, "sites": [["Na", "6b", 0, 0, 0], ["Zr", "12c", 0, 0, 0.1447], ["P", "18e", 0.2917, 0, 0.25], ["O", "36f", 0.0117, 0.1985, 0.1947], ["O", "36f", 0.0231, 0.1934, 0.9145]], "relaxed_in": "r²SCAN", "starting_structure": "a measured one from the Crystallography Open Database"}, "ground_state": {"method": "r²SCAN", "program": "dft", "energy_above_hull_meV_per_atom": 0, "magnetic_order": "none"}, "notes_on_the_results": {"notes": ["The electrons are so heavy that they may hop rather than move in bands, which the calculation assumes.", "The bands are r²SCAN's, corrected by a fit to HSE06's own levels at 21 k-points. Near the edges the fit misses a point that is left out of it by about 2 meV, on average.", "The bands have a gap of 6.20 eV, against a gap of 4.98 eV in r²SCAN with spin–orbit coupling.", "Within 0.3 eV of their bottom, the conduction bands have minima at Γ (one valley), at the zone-boundary point k = (0.5, 0, 0.5) (one valley, 0.10 eV higher), at a point near k = (0.3, 0, 0.15) (one valley, 0.19 eV higher) and at Γ (one valley, 0.22 eV higher). Here k is in the reciprocal axes of the conventional cell. Valleys with a barrier of under 15 meV between them count as one.", "The highest power factor is sought among the dopings of 10¹⁷ to 10²¹ per cm³ that give the coefficient the carriers' own sign, and leave the Fermi level within 0.5 eV of the gap. At 900 K it is still rising at one of those limits."]}, "run_times": {"this_property": ["r²SCAN+SOC single point with band energies, 3 runs (36 atoms, 25 k-points): from 21 s (bands at 4 k-points) to 62 s (bands at 31 k-points) on 16 vCPUs (Intel Xeon), summing to 2.2 min.", "Gaussian-process model of a hybrid's correction to the bands, 2 runs: 1 to 2 s each on 4 vCPUs (AMD EPYC).", "HSE06+SOC single point with band energies, 3 runs (36 atoms, 2×2×2 k-mesh, light settings): from 3.4 min (bands at 6 k-points) to 4.1 min (bands at 5 k-points) on 32 vCPUs (Intel Xeon), summing to 11 min.", "BoltzTraP2, band interpolation and Boltzmann transport (36 atoms, 29 bands, 19 irreducible k-points): 5 s on 4 vCPUs (AMD EPYC).", "BoltzTraP2, band interpolation and search for valleys (36 atoms, 29 bands, 19 irreducible k-points): 2 s on 4 vCPUs (AMD EPYC).", "Together these used 6.4 vCPU-hours."]}}